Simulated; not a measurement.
{"formula": "YInS2", "space_group": "R3m", "property": "band gap under pressure", "method": {"name": "r²SCAN+rVV10, from cells of slightly less and more volume with the shape and atoms relaxed, at 0 K", "program": "dft", "known_error": "In our tests of r²SCAN on nine mostly stiff crystals without moments, the gap's dE/d ln V was on average 1.0 eV from the measured one and its dE/dP 7 meV per GPa, though a soft crystal's error per GPa can be many times that."}, "caution": "The crystal's structure or ground state is in some doubt; see the notes after the results.", "values": {"gap_slope_with_pressure_meV_per_GPa": -125, "gap_slope_with_log_volume_eV": 5.51, "least_direct_gap_slope_with_log_volume_eV": 5.12, "hydrostatic_bulk_modulus_GPa": 44.1}, "structure": {"cell": {"a": 3.946, "c": 22.658}, "sites": [["Y", "3a", 0, 0, 0], ["In", "3a", 0, 0, 0.1708], ["S", "3a", 0, 0, 0.3986], ["S", "3a", 0, 0, 0.5976]], "relaxed_in": "r²SCAN+rVV10", "starting_structure": "a calculated one from the Alexandria database"}, "ground_state": {"method": "r²SCAN+rVV10", "program": "dft", "energy_above_hull_meV_per_atom": 84, "band_gap_eV": 1.1, "magnetic_order": "none"}, "notes_on_the_results": {"notes": ["With 2% less and more volume (steps of 0.02 in ln V), and the shape and atoms relaxed, the pressure changes by +0.94 and −0.83 GPa, which is a bulk modulus of 44.1 GPa. Each 1% of volume changes a by 0.33% and c by 0.34%.", "The r²SCAN+rVV10 gap changes by −112 meV when squeezed and by +108 meV when stretched, so dE/d ln V is 5.51 eV and dE/dP is −125.0 meV per GPa.", "The least direct gap changes by −106 meV when squeezed and by +99 meV when stretched, so its dE/d ln V is 5.12 eV and its dE/dP is −116.2 meV per GPa.", "The remaining notes are on the crystal's structure and ground state.", "Another structure of this formula, one built by analogy with a form of TlYS₂, in space group R-3m, lies 19 meV per atom below the crystal.", "At its size, the gap in r²SCAN+rVV10 is typically 20 to 40% too narrow, by our tests, and can be under half the real one."]}, "run_times": {"this_property": ["r²SCAN+rVV10 relaxation in a fixed cell, 5 runs (4 atoms, 400 k-points): from 8 s (1 step) to 19 s (4 steps) on 4 vCPUs (AMD EPYC), summing to 68 s.", "r²SCAN+rVV10 single point with band energies, 3 runs (4 atoms, bands at 46 k-points): from 7 s to 8 s (both of those: 100 k-points) on 4 vCPUs (AMD EPYC), summing to 23 s.", "Together these used 6.1 vCPU-minutes."]}}